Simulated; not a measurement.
{"formula": "SrPdGa", "space_group": "P2_1/c", "property": "relaxed structure and formation energy", "method": {"name": "r²SCAN", "program": "dft", "known_error": "On alloys and other crystals with few anions or none in our tests, it missed measured formation enthalpies by 0.05 eV per atom and volumes by 1.5% on average. Its competing phases and elements may have used any of our builds. Put on one zero, their energies agreed within 0.13 meV per atom in nine of ten, but about one magnetic run in fifty ended in another state."}, "notes": ["A learned potential took the relaxation's first steps, and DFT finished it. No distortion of lower symmetry was looked for, except any that an order of spins or orbitals brings, so the crystal may be unstable against one.", "The hull is built from a list of measured and predicted phases of these elements, in the same method. Most of those were relaxed by a learned potential and then loosely by DFT, which in a few left the potential's cell as it was.", "In our tests the cohesive energies of 22 transition metals missed by 0.4 eV per atom on average, and a compound carries its elements' errors in proportion.", "The states at the Fermi level are averaged over about 0.1 eV.", "The formation energy is relative to fcc Sr (ferromagnetic in r²SCAN, unlike the real metal; the moments lower that metal by about 8 meV per Sr atom), fcc Pd (ferromagnetic in r²SCAN, unlike the real metal; the moments lower that metal by about 10 meV per Pd atom) and α-Ga."], "caution": "Some of these results are doubtful; see the notes after them.", "values": {"formation_energy_eV_per_atom": -0.722, "energy_above_hull_meV_per_atom": 0, "cohesive_energy_eV_per_atom": 3.63, "band_gap_eV": 0.0, "states_at_fermi_level_per_eV_per_atom": 0.36, "unenhanced_sommerfeld_coefficient_mJ_per_K2_per_mol_of_atoms": 0.84, "density_g_per_cm3": 6.15, "volume_Å3_per_atom": 23.75, "magnetic_order": "none", "dimensions_of_bonding": 3, "is_polar": false, "nearest_neighbours_Å": {"Pd–Ga": 2.48, "Sr–Pd": 3.1}, "neighbours": {"Sr": "6 Pd at 3.10 to 3.70 Å, 6 Ga at 3.32 to 3.49 Å and 1 Sr at 3.77 Å", "Pd": "3 Ga (1 at 2.48, 1 at 2.49 and 1 at 2.54 Å), 1 Pd at 3.07 Å and 6 Sr at 3.10 to 3.70 Å", "Ga": "3 Pd (1 at 2.48, 1 at 2.49 and 1 at 2.54 Å), 1 Ga at 3.30 Å and 6 Sr at 3.32 to 3.49 Å"}, "lowest_mixture_of_other_formulas": [{"formula": "Sr3Pd3Ga2", "space_group": "Pnma", "share_of_atoms": 0.667, "formation_energy_eV_per_atom": -0.717, "structure_is_from": "Alexandria"}, {"formula": "SrGa2", "space_group": "P6/mmm", "share_of_atoms": 0.167, "formation_energy_eV_per_atom": -0.602, "structure_is_from": "the Materials Project"}, {"formula": "SrPd3Ga2", "space_group": "P6/mmm", "share_of_atoms": 0.167, "formation_energy_eV_per_atom": -0.812, "structure_is_from": "OQMD"}], "energy_above_that_mixture_meV_per_atom": -8}, "structure": {"cell": {"a": 6.191, "b": 6.283, "c": 8.12, "beta": 115.52}, "sites": [["Sr", "4e", 0.2048, 0.1433, 0.3844], ["Pd", "4e", 0.3896, 0.6048, 0.3107], ["Ga", "4e", 0.2479, 0.6387, 0.5542]], "relaxed_in": "r²SCAN", "before_relaxation": {"source": "a guess, made by putting other elements into another crystal's structure, and relaxing or resizing it with learned potentials", "space_group": "P2_1/c", "cell": {"a": 6.287, "b": 6.444, "c": 7.966, "beta": 116.59}, "sites": [["Sr", "4e", 0.2038, 0.148, 0.3899], ["Pd", "4e", 0.3839, 0.598, 0.3103], ["Ga", "4e", 0.2589, 0.6388, 0.5633]]}}, "notes_on_the_results": {"notes": ["Learned potentials relaxed some other structures of this formula and put them higher, and DFT didn't calculate them, so one may still be lower. The nearest is in space group Pnma, and is estimated to lie about 35 meV per atom higher.", "The relaxed crystal is itself among the listed phases, one built by analogy with a form of LaNiGa.", "No lower state came from starting with parallel spins."]}, "run_times": {"relaxation_and_ground_state": ["The learned potential PET-MAD, first guess at the structure, which DFT may not use (12 atoms): 13 s on 4 vCPUs (AMD EPYC).", "r²SCAN single point, 2 runs (12 atoms): 16 s (120 k-points, light settings) and 18 s (36 k-points, spin-polarised) on 4 vCPUs (AMD EPYC).", "r²SCAN single point, 3 runs (12 atoms): from 7 s (120 k-points, spin-polarised, light settings) to 15 s (336 k-points) on 16 vCPUs (AMD EPYC), summing to 32 s.", "r²SCAN relaxation (12 atoms, 150 k-points, 6 steps): 18 s on 16 vCPUs (AMD EPYC).", "r²SCAN single point with band energies (12 atoms, 160 k-points, bands at 224 k-points): 24 s on 16 vCPUs (AMD EPYC).", "Together these used 23 vCPU-minutes."]}}